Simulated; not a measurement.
{"formula": "Li2PbSiSeS3", "space_group": "Cm", "property": "refractive index and optical absorption", "method": {"name": "r²SCAN by independent particles, moved to HSE06's gap, without excitons, local fields, phonons or spin–orbit coupling", "program": "dft", "known_error": "In our tests on 54 crystals with direct gaps over 1.2 eV, it missed the refractive index measured below the gap by 3% on average, while Abbe numbers were about a quarter too high, and absorption near the edge was often only half the measured."}, "notes": ["The onsets share the error of HSE06's gap. In our tests on 56 compounds of Tl, Pb or Bi, HSE06 without spin–orbit coupling missed the measured gap by 0.5 eV on average, and was usually too wide.", "Coordinates of k are in the reciprocal axes of the conventional cell.", "The remaining notes are on the crystal's structure and ground state.", "The gap in r²SCAN is typically 20 to 30% too narrow, by our tests.", "With spin–orbit coupling a gap in r²SCAN is usually too narrow, so it needn't be nearer the real one than the gap without."], "caution": "Some of these results are doubtful; see the notes after them.", "values": {"refractive_index_at_long_wavelengths": 2.57, "electronic_permittivity": 6.59, "refractive_index_at_589_nm": 2.81, "refractive_index_at_589_nm_by_polarisation": {"along b": 2.73, "nearly perpendicular to the bc plane": 2.77, "at 10° from c": 2.92}, "birefringence_at_long_wavelengths": 0.126, "birefringence_at_589_nm": 0.196, "abbe_number": 7.1, "onset_of_direct_absorption_at_1_per_μm_eV": 2.88, "onset_above_band_gap_eV": 0.09, "onset_of_direct_absorption_at_10_per_μm_eV": 3.03, "direct_absorption_at_589_nm_per_μm": 0, "efficiency_of_an_ideal_solar_cell_0.5_μm_thick_by_direct_absorption_percent": 5.8}, "structure": {"cell": {"a": 7.922, "b": 9.161, "c": 6.066, "beta": 129.62}, "sites": [["Li", "4b", 0, 0.2417, 0], ["Pb", "2a", 0.5013, 0, 0.521], ["Si", "2a", 0.9707, 0, 0.4809], ["Se", "2a", 0.3316, 0, 0.8786], ["S", "2a", 0.9397, 0, 0.1056], ["S", "4b", 0.3229, 0.3094, 0.4926]], "relaxed_in": "r²SCAN", "starting_structure": "a calculated one from the Open Quantum Materials Database"}, "ground_state": {"method": "r²SCAN", "program": "dft", "energy_above_hull_meV_per_atom": 24, "magnetic_order": "none"}, "notes_on_the_results": {"notes": ["Every transition is moved up by 0.35 eV, which makes the least direct gap 2.88 eV, as in HSE06. The band gap in HSE06 is 2.80 eV, and without phonons nothing is absorbed between the two.", "The transition across r²SCAN's least direct gap, at a point near k = (0.24, 0.62, −0.43), is allowed: its Kane energy 2|p|²/m is 2.16 eV, as a mean over polarisations.", "The polarisations' onsets lie close together: their spread, from where one reaches 1 per μm to where all do, is 0.03 eV.", "Up to 10 eV, the mean ε₂, smoothed by 0.1 eV, has peaks of 9.5 at 4.0 eV, 8.6 at 4.7 eV and 7.8 at 7.5 eV.", "Sunlight (AM1.5G) offers 3.1 mA/cm² above the band gap of 2.80 eV, of which a film 500 nm thick on a mirror, with no reflection at its front, absorbs 2.5 by direct transitions. With only the radiative loss of a perfect absorber with that gap, a film's efficiency would be 5.8%.", "Spin–orbit coupling, which is left out, narrows the least direct gap by 0.83 eV, and may move the onsets by as much. The absorption at 589 nm could then be much stronger. The Abbe number would be lower, with the edge so near to blue light. A solar cell's efficiency could be far from this one."]}, "run_times": {"this_property": ["HSE06 single point with band energies (8 atoms, 60 k-points, bands at 7 k-points): 19 s on 16 vCPUs (Intel Xeon).", "r²SCAN single point with independent-particle optics (8 atoms, 90 k-points, 62 bands, k·p interpolation between the k-points): 36 s on 4 vCPUs (Intel Xeon).", "r²SCAN single point with independent-particle optics (8 atoms, 90 k-points, 1 k-point for the optics, 16 empty bands): 15 s on 4 vCPUs (Intel Xeon).", "Together these used 8.5 vCPU-minutes."]}}